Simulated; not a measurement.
{"formula": "GdTa7O19", "space_group": "P-6c2", "property": "surface energy and band edges", "of": {"face": "(1 0 -1 1)", "terminations": ["half a plane of O, with TaO at 0.57 Å, Ta (out of TaO) at 1.06 Å, GdO2 (out of GdTaO3) at 1.24 Å, O at 1.46 Å, 2 O (out of 3 O) at 1.61 Å, O at 1.93 Å, Ta2O3 at 2.11 Å, O at 2.43 Å, 2 O at 2.62 Å, O at 2.78 Å, Ta2O2 at 2.96 Å, TaO at 3.17 Å, TaO at 3.65 Å and GdTaO3 at 3.87 Å beneath it as cut", "O (out of 3 O), with TaO (out of GdTaO3) at 0.27 Å, O (out of TaO) at 0.53 Å, Ta2O2 at 1.22 Å, O at 1.40 Å, half a plane of O at 1.54 Å and O at 1.74 Å beneath it as cut"]}, "method": {"name": "r²SCAN on a slab, with HSE06 for the band edges that are marked so", "program": "dft", "known_error": "We haven't tested such a face's values against measurement."}, "notes": ["The slab was started in the crystal's magnetic order, and no other was tried at the face.", "The moments are sizes, for each element's outermost atoms, however deep those lie. Each is within a sphere whose radius is about 0.4 of its atom's shortest bond, so a change in that bond at the face changes the value by that alone.", "The cut isn't flat, but goes round some atoms.", "The cut breaks 12.5 Ta–O (1.91 to 2.45 Å) and 2.3 Gd–O (2.41 Å) bonds per nm², for the two new faces together.", "The slab's two sides differ, so its energy and stress are their means, and any pair of numbers is in the order of the terminations.", "The slab's atoms weren't shaken in DFT, so any distortion that orders the orbitals at the face may have been missed. In our tests with a U on six faces whose ions have a choice of orbitals, shaking lowered two surface energies, by 12 and 23%.", "The slab is bare and stoichiometric. A learned potential (PET-OMat, with Tb for Gd) chose its cut and starting positions, from which r²SCAN relaxed it, with its middle held. A reconstruction may have been missed.", "The remaining notes are on the crystal's structure and ground state.", "In a wide-gap oxide of Ti, V, Nb, Ta, Mo or W, the gap in r²SCAN is typically 0 to 15% below the measured edge of absorption, by our tests.", "With spin–orbit coupling a gap in r²SCAN is usually too narrow, so it needn't be nearer the real one than the gap without.", "r²SCAN can choose the wrong magnetic order, or give one to a crystal that really has none."], "caution": "Some of these results are doubtful; see the notes after them.", "values": {"mean_surface_energy_J_per_m2": 1.24, "ionisation_energy_eV": null, "electron_affinity_eV": null, "mean_tensile_surface_stress_averaged_over_directions_N_per_m": 1.0, "outer_atoms_move_out_from_slab_middle_A": [{"O": 0.79}, {"O": 0.14}], "moment_within_spheres_of_topmost_atoms_μB": [{"Gd": 6.83}, {"Gd": 6.85}], "their_moment_within_spheres_in_the_crystal_μB": [{"Gd": 6.9}, {"Gd": 6.9}]}, "structure": {"cell": {"a": 6.219, "c": 19.933}, "sites": [["Gd", "2a", 0, 0, 0], ["Ta", "2c", "1/3", "2/3", 0], ["Ta", "12l", 0.0268, 0.3338, 0.1559], ["O", "4g", 0, 0, 0.1315], ["O", "4h", "1/3", "2/3", 0.1669], ["O", "6k", 0.044, 0.2899, 0.25], ["O", "12l", 0.0969, 0.3809, 0.0563], ["O", "12l", 0.4205, 0.0871, 0.6534]], "relaxed_in": "r²SCAN", "starting_structure": "a calculated one from the Materials Project", "slab": {"atoms": 162, "thickness_A": 15.6, "surface_cell": {"a": 6.22, "b": 20.88, "gamma": 81.4}}}, "ground_state": {"method": "r²SCAN", "program": "dft", "energy_above_hull_meV_per_atom": 0, "magnetic_order": "ferromagnetic", "kind_of_order_is_decided_in_this_method": false}, "notes_on_the_results": {"notes": ["Once relaxed, the slab seems to have an electric field inside, which tilts its levels from one face to the other. So its levels are unreliable, and aren't given as values.", "Relaxing moves O atoms by up to 2.3 Å, so the values are of a face that has rearranged, and may no longer end as it was cut.", "The surface energy isn't converged with thickness, or else the two slabs' spins or orbitals are in different states: a thinner slab gives 1.37 J/m².", "The values leave out spin–orbit coupling, which takes the crystal's gap from 3.74 to 3.59 eV, and can move both band edges.", "Another cut of this face, which the learned potential puts about as low or lower, wasn't calculated to the end or failed a check.", "The remaining notes are on the crystal's structure and ground state.", "The magnetic order is undecided, since the lowest states are too close to rank with confidence.", "The ground state's band edges weren't searched for again with spin–orbit coupling, so its gap with that may be too wide."]}, "run_times": {"this_property": ["The learned potential PET-OMat, first guess at the structure, which DFT may not use (54 atoms): 9 s on 4 vCPUs (Intel Xeon).", "The learned potential PET-OMat, screening and relaxations of candidate slabs, 10 runs: from 11 s (at most 96 atoms) to 12 min (at most 200 atoms, 5 faces) on 16 vCPUs, summing to 39 min.", "r²SCAN single point, 14 runs (spin-polarised): from 48 s (54 atoms, 24 k-points) to 25 min (270 atoms, 4 k-points, cell with vacuum) on 16 vCPUs (AMD EPYC), summing to 2.4 h.", "r²SCAN single point, 6 runs (spin-polarised): from 5.3 min (54 atoms, 351 k-points) to 75 min (270 atoms, 27 k-points, cell with vacuum) on 32 vCPUs, summing to 3.0 h.", "r²SCAN single point, 4 runs (54 atoms, spin-polarised): from 1.7 min (20 k-points) to 10 min (40 k-points) on 4 vCPUs, summing to 18 min.", "r²SCAN relaxation in a fixed cell, 2 runs (3 k-points, spin-polarised, cell with vacuum, 8 steps): 3.0 min (108 atoms) and 6.3 min (162 atoms) on 16 vCPUs.", "r²SCAN single point with band energies, 2 runs (spin-polarised): 33 s (54 atoms, 32 k-points, bands at 1 k-point) and 7.8 min (162 atoms, 4 k-points, bands at 11 k-points, cell with vacuum) on 16 vCPUs (AMD EPYC).", "r²SCAN single point with band energies (54 atoms, 9 k-points, bands at 1 k-point, spin-polarised): 54 s on 4 vCPUs (AMD EPYC).", "HSE06 single point with band energies (54 atoms, 9 k-points, bands at 1 k-point, spin-polarised): 48 s on 32 vCPUs (AMD EPYC).", "HSE06 single point (108 atoms, 2 k-points, spin-polarised, cell with vacuum): 5.3 min on 16 vCPUs (AMD EPYC).", "r²SCAN single point, out of memory, 2 runs (270 atoms, 27 k-points, spin-polarised, cell with vacuum): 14 to 16 s each on 16 vCPUs.", "Together these used 153 vCPU-hours.", "These runs were for 7 cuts of its faces together."]}}